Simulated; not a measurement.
{"formula": "NaMgUCl6", "space_group": "P-31c", "property": "band gap", "method": {"name": "HSE06, without phonons or spin–orbit coupling", "program": "dft", "known_error": "We have no test on such magnets, and in our tests on four magnetic dioxides of actinides HSE06 missed the measured gap by 0.3 eV on average."}, "notes": ["HSE06's band edges were sought on its k-mesh, at points where the ground state's bands lie at or near their edges, and where its own levels pointed to a narrower gap. So a place that symmetry doesn't fix is usually taken from those bands, and is only rough.", "Spin–orbit coupling, which is left out, splits a partly filled f shell, and may change this gap markedly.", "Coordinates of k are in the reciprocal axes of the conventional cell.", "The remaining notes are on the crystal's structure and ground state.", "The ground state's moments on uranium are the spins alone, without the orbital moments that spin–orbit coupling brings. The real moments on uranium, and their order, may be quite different, or they may vanish.", "r²SCAN+U can choose the wrong magnetic order, or give one to a crystal that really has none."], "caution": "The crystal's structure or ground state is in some doubt; see the notes after the results.", "values": {"band_gap_eV": 3.27, "gap_type": "direct", "valence_top_at": "near k = (0.67, −0.33, 0.15)", "conduction_bottom_at": "near k = (0.67, −0.33, 0.15)", "least_direct_gap_eV": 3.27, "band_gap_with_spin_orbit_eV": null, "sizes_of_the_largest_moments_within_atomic_spheres_μB": {"U": 2.72}}, "structure": {"cell": {"a": 6.8, "c": 12.139}, "sites": [["Na", "2b", 0, 0, 0], ["Mg", "2c", "1/3", "2/3", 0.25], ["U", "2d", "2/3", "1/3", 0.25], ["Cl", "12i", 0.0293, 0.3652, 0.1303]], "relaxed_in": "r²SCAN+U (U = 1 eV on uranium)", "starting_structure": "a calculated one from the Alexandria database"}, "ground_state": {"method": "r²SCAN+U", "program": "dft", "energy_above_hull_meV_per_atom": 46, "band_gap_eV": 2.57, "band_gap_with_spin_orbit_eV": 2.27, "magnetic_order": "ferromagnetic", "kind_of_order_is_decided_in_this_method": false}, "notes_on_the_results": {"notes": ["Both edges belong to the majority spin.", "HSE06 with spin–orbit coupling isn't set up here for magnets. The change that the coupling makes in r²SCAN+U would leave a gap of 2.97 eV, but what it does to this partly filled shell there needn't hold in HSE06.", "The remaining notes are on the crystal's structure and ground state.", "The magnetic order is undecided, since the lowest states are too close to rank with confidence."]}, "run_times": {"this_property": ["HSE06 single point with band energies, 2 runs (18 atoms, 18 k-points, bands at 4 k-points, spin-polarised): 3.9 to 7.3 min each on 16 vCPUs (Intel Xeon).", "PBEsol+U single point, 7 runs (18 atoms, 12 k-points, spin-polarised): 19 s to 8.3 min each on 4 vCPUs (Intel Xeon), summing to 31 min.", "PBEsol+U search for the lowest filling of the orbitals (18 atoms, 12 k-points, spin-polarised, light settings): 3.5 min on 4 vCPUs (Intel Xeon).", "Together these used 5.3 vCPU-hours."]}}